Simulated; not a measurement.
{"formula": "C5H9N9O2S", "space_group": "P-1", "property": "spin–orbit splittings at the band edges", "method": {"name": "r²SCAN with spin–orbit coupling", "program": "dft", "known_error": "In our tests on 11 semiconductors with no atom heavier than tellurium, r²SCAN's split-off energies were typically 5% under the measured ones (in Carrier and Wei, arXiv:cond-mat/0403409), while its gaps are usually too narrow, and its spin splittings have had only one test against measurement (Sakano et al., arXiv:1205.3005)."}, "notes": ["The bands, and so the gap, were made self-consistent with spin–orbit coupling, with no atom moved.", "The crystal has an inversion, which with time reversal keeps every level twofold, so no band's spins are split.", "Coordinates of k are in the reciprocal axes of the conventional cell.", "The remaining notes are on the crystal's structure and ground state.", "In a crystal of molecules, the gap in r²SCAN+rVV10 was typically 35 to 45% narrower than by G₀W₀ in our tests."], "structure": {"cell": {"a": 4.359, "b": 10.285, "c": 12.067, "alpha": 67.63, "beta": 84.34, "gamma": 90.44}, "sites": [["C", "2i", 0.0239, 0.2321, 0.2715], ["C", "2i", 0.0645, 0.7235, 0.629], ["C", "2i", 0.0686, 0.2111, 0.4837], ["C", "2i", 0.3439, 0.8306, 0.1143], ["C", "2i", 0.3517, 0.5676, 0.1109], ["H", "2i", 0.1199, 0.6959, 0.3899], ["H", "2i", 0.0936, 0.8166, 0.1232], ["H", "2i", 0.1012, 0.5581, 0.13], ["H", "2i", 0.3638, 0.0746, 0.3323], ["H", "2i", 0.415, 0.9014, 0.1559], ["H", "2i", 0.419, 0.6239, 0.0148], ["H", "2i", 0.4379, 0.8685, 0.0197], ["H", "2i", 0.4547, 0.4655, 0.1434], ["H", "2i", 0.4858, 0.5058, 0.5993], ["O", "2i", 0.3441, 0.5854, 0.56], ["O", "2i", 0.3251, 0.6057, 0.316], ["N", "2i", 0.0243, 0.2374, 0.5851], ["N", "2i", 0.0571, 0.2158, 0.0997], ["N", "2i", 0.0877, 0.7181, 0.8347], ["N", "2i", 0.2017, 0.155, 0.6645], ["N", "2i", 0.2315, 0.1374, 0.2685], ["N", "2i", 0.2589, 0.6246, 0.6524], ["N", "2i", 0.2492, 0.1286, 0.1607], ["N", "2i", 0.273, 0.112, 0.5011], ["N", "2i", 0.3497, 0.0804, 0.6127], ["S", "2i", 0.4959, 0.3344, 0.8111]], "relaxed_in": "r²SCAN+rVV10", "starting_structure": "a measured one from the Crystallography Open Database"}, "values": {"r²SCAN_gap_without_the_coupling_eV": 2.61, "r²SCAN_gap_with_the_coupling_eV": 2.61, "valence_top_at": "zone-boundary point k = (0.5, −0.5, 0)", "conduction_bottom_at": "zone-boundary point k = (0, 0, 0.5)", "valence_spin_splitting_meV": 0, "valence_spin_splitting_coefficient_α_eV_Å": 0, "conduction_spin_splitting_meV": 0, "conduction_spin_splitting_coefficient_α_eV_Å": 0}, "ground_state": {"method": "r²SCAN+rVV10", "program": "dft", "energy_above_hull_meV_per_atom": 359, "magnetic_order": "none"}, "notes_on_the_results": {"notes": ["Without the coupling, neither edge is a threefold level that lies clear of the other bands, so no split-off energy is given."]}, "run_times": {"this_property": ["r²SCAN single point (52 atoms, 20 k-points): 25 s on 4 vCPUs (Intel Xeon Platinum 8488C).", "r²SCAN single point (52 atoms, 84 k-points): 17 s on 16 vCPUs (Intel Xeon).", "r²SCAN single point with band energies, 2 runs (52 atoms, 20 k-points): 9 s (bands at 52 k-points) and 54 s (bands at 107 k-points) on 16 vCPUs.", "r²SCAN+SOC single point with band energies (52 atoms, 20 k-points, with a search for the band edges over many further k-points): 2.0 min on 16 vCPUs (Intel Xeon).", "Together these used 55 vCPU-minutes."]}}